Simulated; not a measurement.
{"formula": "LaTa2O6", "space_group": "C2/m", "property": "optical response and colour of a metal", "method": {"name": "r²SCAN", "program": "dft", "known_error": "In our tests on 21 metals, its reflectance near 633 nm missed the measured one by 4 percentage points in the median, but by 19 to 28 in copper, TiN and AuAl₂, and in an earlier test by 38 in VN."}, "notes": ["The spectrum is that of independent particles, without local fields or spin–orbit coupling. The free electrons' damping isn't calculated, but taken as 0.1 eV. The transitions between bands are smeared by 0.1 eV, and their lifetimes, which would smooth peaks and dips, are left out.", "A reflectance is a flat surface's at normal incidence, and the colour is that of its mirror reflection in daylight. They and ε are means over polarisations. The film is free-standing and has that mean ε, and the sunlight is AM1.5G. The sphere is far smaller than the wavelength, and a value for a range is a mean over photon energy.", "The lowest plasmon is taken as the first energy at which ε₁ rises through zero with an ε₂ under 2, or under 5 if that zero is sharp. The strongest peak of energy loss can lie far higher."], "caution": "Some of these results are doubtful; see the notes after them.", "values": {"unscreened_plasma_energy_of_free_electrons_eV": 2.38, "least_unscreened_plasma_energy_over_polarisations_eV": 0.05, "polarisation_of_plasmon_and_onset": "in the direction in which the crystal conducts best", "lowest_plasmon_eV": 2.0, "interband_onset_eV": 4.92, "width_of_clear_window_above_plasmon_eV": 2.92, "reflectance_percent": {"450 nm": 13, "550 nm": 13, "633 nm": 19, "650 nm": 22}, "permittivity_at_633_nm": {"ε1": 3.3, "ε2": 0.46}, "interband_ε2": {"0.5 eV": 0.0, "0.75 eV": 0.0, "1 eV": 0.32, "1.25 eV": 1.5, "1.5 eV": 2.6, "2 eV": 0.41, "3 eV": 1.2, "5 eV": 1.2}, "colour_CIELAB": {"L*": 44, "a*": 5, "b*": 0, "C*": 5}, "sunlight_absorbed_by_an_opaque_piece_percent": 71, "daylight_through_a_10_nm_film_percent": 87, "width_of_hyperbolic_range_eV": 1.56, "absorption_of_a_small_sphere_in_water_um2_per_um3": {"400 to 700 nm": 5.9, "700 to 1350 nm": 18}, "mean_interband_ε2_from_800_to_2500_nm": 0.86}, "structure": {"cell": {"a": 9.59, "b": 4.053, "c": 7.266, "beta": 114.95}, "sites": [["La", "2a", 0, 0, 0], ["Ta", "4i", 0.183, 0, 0.5949], ["O", "4i", 0.0108, 0, 0.6779], ["O", "4i", 0.3072, 0, 0.4074], ["O", "4i", 0.3426, 0, 0.8602]], "relaxed_in": "r²SCAN", "starting_structure": "a calculated one from the Alexandria database"}, "ground_state": {"method": "r²SCAN", "program": "dft", "energy_above_hull_meV_per_atom": 87, "magnetic_order": "none"}, "notes_on_the_results": {"notes": ["The free electrons' plasma energy is 2.38 eV (4.1 along b, 0.7 along a and 0.1 perpendicular to the ab plane). The plasmon is given for light polarised in the direction in which the crystal conducts best. With the transitions between bands, the lowest plasmon lies at 2.00 eV, where that polarisation's ε₁ rises through zero and ε₂, with the free electrons' part, is 0.51.", "Up to 8 eV, the mean ε₂ of the transitions between bands has local peaks of 2.5 at 1.5 eV, 2.6 at 2.6 eV and 6.3 at 6.0 eV. For light polarised in the direction in which the crystal conducts best, the ε₂ of the transitions between bands first reaches 1 at 4.92 eV. It stays under 1 from the plasmon up to 4.92 eV, which is a clear window of 2.92 eV.", "At 633 nm, by axis, ε is −0.18 + 0.55i along b, 4.0 + 0.68i nearly perpendicular to the bc plane and 6.2 + 0.16i at 3° from c. Depending on the polarisation, the reflectance runs from 12 to 28%, a contrast of 16 points.", "Between 0.5 and 5 eV, a small sphere of it in water absorbs with its most prominent peak at 1.40 eV, where its cross-section for each volume is 50 μm² per μm³ and ε is −3.6 + 1.0i for the polarisation that absorbs most. The sphere's plasmon needs ε₁ near −3.5 and a small ε₂.", "From 0.3 eV, the lowest energy that is looked at, to 1.86 eV the crystal is hyperbolic: ε₁ is negative for one polarisation and positive for another, and in both larger in size than ε₂. The loss matters least at 1.02 eV, where ε is −11 + 1.6i along b and 5.3 + 0.03i nearly perpendicular to the ab plane. Its upper end is set by the negative ε₁, and just beyond it ε is −0.61 + 0.62i along b.", "Its free electrons move almost only along one direction. Such a metal often opens a gap by a Peierls distortion, which needs a larger cell or less symmetry than the relaxation allows. r²SCAN misplaces the f levels of La, so the transitions from or to them are unreliable."]}, "run_times": {"this_property": ["r²SCAN single point with independent-particle optics (9 atoms, 480 k-points, 62 empty bands): 55 min on 4 vCPUs (AMD EPYC)."]}}